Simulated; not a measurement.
{"formula": "C11H11NO5Zn", "space_group": "P2_1", "property": "spin–orbit splittings at the band edges", "method": {"name": "r²SCAN with spin–orbit coupling", "program": "dft", "known_error": "In our tests on 11 semiconductors with no atom heavier than tellurium, r²SCAN's split-off energies were typically 5% under the measured ones (in Carrier and Wei, arXiv:cond-mat/0403409), while its gaps are usually too narrow, and its spin splittings have had only one test against measurement (Sakano et al., arXiv:1205.3005)."}, "notes": ["The bands, and so the gap, were made self-consistent with spin–orbit coupling, with no atom moved.", "Coordinates of k are in the reciprocal axes of the conventional cell.", "The remaining notes are on the crystal's structure and ground state.", "The gap in r²SCAN+rVV10 is typically 20 to 30% too narrow, by our tests."], "structure": {"cell": {"a": 8.218, "b": 6.269, "c": 11.155, "beta": 103.94}, "sites": [["N", "2a", 0.2625, 0.0006, 0.1694], ["H", "2a", 0.0434, 0.535, 0.4658], ["H", "2a", 0.1311, 0.4954, 0.2683], ["H", "2a", 0.2636, 0.0782, 0.9856], ["H", "2a", 0.3031, 0.3285, 0.1503], ["H", "2a", 0.3192, 0.8804, 0.2267], ["H", "2a", 0.3853, 0.043, 0.6292], ["H", "2a", 0.4849, 0.1864, 0.2265], ["H", "2a", 0.4125, 0.1609, 0.8173], ["H", "2a", 0.4576, 0.7844, 0.9622], ["H", "2a", 0.4803, 0.0092, 0.4367], ["H", "2a", 0.4475, 0.4538, 0.9143], ["Zn", "2a", 0.0147, 0.9687, 0.1708], ["C", "2a", 0.1386, 0.421, 0.4574], ["C", "2a", 0.1418, 0.7822, 0.9883], ["C", "2a", 0.1423, 0.3088, 0.672], ["C", "2a", 0.1893, 0.3992, 0.3482], ["C", "2a", 0.2073, 0.2917, 0.5588], ["C", "2a", 0.2816, 0.9382, 0.0458], ["C", "2a", 0.311, 0.2489, 0.3393], ["C", "2a", 0.3495, 0.2025, 0.2171], ["C", "2a", 0.3318, 0.1444, 0.551], ["C", "2a", 0.3841, 0.1249, 0.4423], ["C", "2a", 0.452, 0.8375, 0.0543], ["O", "2a", 0.0176, 0.7596, 0.0354], ["O", "2a", 0.0111, 0.4232, 0.6635], ["O", "2a", 0.1575, 0.6821, 0.8939], ["O", "2a", 0.2113, 0.2137, 0.7698], ["O", "2a", 0.4678, 0.6655, 0.1389]], "relaxed_in": "r²SCAN+rVV10", "starting_structure": "a measured one from the Crystallography Open Database"}, "values": {"r²SCAN_gap_without_the_coupling_eV": 4.11, "r²SCAN_gap_with_the_coupling_eV": 4.11, "valence_top_at": "zone-boundary point k = (0.5, 0, 0)", "conduction_bottom_at": "near k = (0.42, 0.5, 0)", "valence_spin_splitting_meV": 0, "valence_spin_splitting_coefficient_α_eV_Å": "under 0.05", "conduction_spin_splitting_meV": 0}, "ground_state": {"method": "r²SCAN+rVV10", "program": "dft", "energy_above_hull_meV_per_atom": 170, "magnetic_order": "none"}, "notes_on_the_results": {"notes": ["Without the coupling, neither edge is a threefold level that lies clear of the other bands, so no split-off energy is given.", "Spins at the valence edge: the band's two branches lie within 1 meV of each other. Near the zone-boundary point k = (0.5, 0, 0) they have no splitting that is linear in k, or one with a coefficient under 0.05 eV Å.", "Spins at the conduction edge: the band's two branches lie within 1 meV of each other. At the zone-boundary point k = (0.5, 0.5, 0) the level is fourfold, or nearly, so no one linear coefficient describes it.", "The remaining notes are on the crystal's structure and ground state.", "Its volume ends 6% smaller than in the measured structure from which it began. The calculation leaves out thermal and zero-point expansion."]}, "run_times": {"this_property": ["r²SCAN single point, 2 runs (58 atoms): 8 s (18 k-points) and 24 s (72 k-points) on 16 vCPUs (AMD EPYC).", "r²SCAN single point with band energies, 2 runs (58 atoms, 18 k-points): 31 s (bands at 56 k-points) and 31 s (bands at 42 k-points) on 16 vCPUs (AMD EPYC).", "r²SCAN+SOC single point with band energies (58 atoms, 18 k-points, with a search for the band edges over many further k-points): 2.6 min on 16 vCPUs (AMD EPYC).", "Together these used 67 vCPU-minutes."]}}